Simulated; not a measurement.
{"material": "amorphous Ti₀.₆Hf₀.₄O₂ on GaN", "family": "amorphous insulators on GaN and silicon carbide", "design": {"channel": "GaN", "host": "Ti", "guest": "Hf", "share": 0.4, "nitrogen": 0}, "what": "one periodic stack of amorphous Ti₀.₆Hf₀.₄O₂ and GaN(0001), with two interfaces", "formula": "Ga120Hf14Ti21H18N120O79", "method": "Quenched from the melt with the learned potential PET-MAD, and partly relaxed in r²SCAN with the channel's inner planes held. The barriers use this stack's line-up, HSE06 edges for the channel, and dielectric-dependent PBE0 edges for the vibrating glass. The channel is two mirrored halves, whose backs are capped with hydrogen and face each other across a gap.", "check_against_measurements": {"summary": "Barriers for holes were compared with 18 photoemission values from three groups, mostly of simple oxides on GaN. A change of insulator within one group's values was 0.63 eV off, against 1.03 eV for predicting no change, but among the metal oxides alone it was hardly better than predicting no change. Barriers for electrons failed the same check (1.6 eV off, no better than no change), and oxynitrides, the interface's own dipole and the other properties are unchecked.", "properties": {"barrier for holes": {"bar": "missed, with an error in a change of 0.63 eV, where 0.5 was allowed and predicting no change gives 1.03", "least_change_taken_as_resolved": "0.65 eV"}}, "failed": {"barrier for electrons": "an error in a change of 1.63 eV, against a bar of 0.50 and 1.60 for predicting no change"}}, "known_limit": "Against 12 measured cases on GaN and SiC, ten of this method's conduction edges were within about 0.8 eV, as often high as low. MgO's was about 3 eV too low, and that of an oxide of Al and Ti 1.5 eV too high. So a change in the barrier for electrons between insulators was no better than predicting none.", "caveats": ["By our own rule, a cell is partly crystallised if its cations' strongest Bragg peak is over half a perfect crystal's. Glassy ones have 0.15 to 0.4 of it, and some lie between.", "The hybrid's gaps of these glasses can miss those of real films by about 2 eV either way. Silica's is 9.9 eV against a measured 8.9 (Afanas'ev and Stesmans, 2000), and MgO's barriers on GaN are 2.3 eV for holes and 0.1 for electrons, against a measured 1.2 and 2.8 (Supardan and colleagues, 2019)."], "against_photoemission": "This very pair wasn't compared. In the check's TiO₂ on GaN, the insulator's conduction edge over the channel's valence edge is 0.53 eV above one group's measured value, and the barrier for holes is 0.34 eV above one group's measured value. This design may miss by another amount.", "quench_ps": 13.8, "partly_crystallised": false, "strongest_bragg_peak_of_the_cations": 0.326, "barriers_ev": {"electrons": 0.796, "holes": 0.966}, "r2scan_gap_at_one_k_point_ev": 2.385, "largest_force_left_ev_angstrom": 0.074, "structure_from_learned_potential": {"lattice_angstrom": [[9.567, 5.524, 0.0], [-9.567, 5.524, 0.0], [0.0, 0.0, 43.965]], "sites_fractional": [["Ga", 0.9917, 0.4956, 0.6364], ["Ga", 0.1605, 0.8311, 0.6356], ["Ga", 0.9979, 0.002, 0.6376], ["Ga", 0.162, 0.3333, 0.6377], ["Ga", 0.3261, 0.663, 0.6384], ["Ga", 0.3247, 0.1625, 0.6385], ["Ga", 0.5003, 0.5055, 0.6375], ["Ga", 0.6675, 0.834, 0.6366], ["Ga", 0.4925, 0.9941, 0.6382], ["Ga", 0.6609, 0.3315, 0.6383], ["Ga", 0.8299, 0.6664, 0.637], ["Ga", 0.8304, 0.1672, 0.6369], ["N", 0.1602, 0.6626, 0.6226], ["N", 0.3289, 0.9999, 0.6231], ["N", 0.1634, 0.1681, 0.6232], ["N", 0.3309, 0.4998, 0.6238], ["N", 0.4964, 0.8284, 0.6238], ["N", 0.4936, 0.3323, 0.6244], ["N", 0.6652, 0.6676, 0.6222], ["N", 0.8319, 0.0017, 0.6226], ["N", 0.6597, 0.1628, 0.6242], ["N", 0.8265, 0.4975, 0.6229], ["N", 0.996, 0.8353, 0.6229], ["N", 0.9956, 0.3313, 0.6222], ["Ga", 0.1661, 0.6658, 0.5787], ["Ga", 0.3332, 0.0006, 0.579], ["Ga", 0.1665, 0.167, 0.5791], ["Ga", 0.3332, 0.5002, 0.5793], ["Ga", 0.4995, 0.8324, 0.5793], ["Ga", 0.4991, 0.3331, 0.5797], ["Ga", 0.6665, 0.6667, 0.5785], ["Ga", 0.8335, 0.0004, 0.5787], ["Ga", 0.6657, 0.1661, 0.5794], ["Ga", 0.8324, 0.4996, 0.5788], ["Ga", 0.9993, 0.8338, 0.5787], ["Ga", 0.9996, 0.3329, 0.5785], ["N", 0.0, 0.5, 0.5645], ["N", 0.1667, 0.8333, 0.5645], ["N", 0.0, 0.0, 0.5645], ["N", 0.1667, 0.3333, 0.5645], ["N", 0.3333, 0.6667, 0.5645], ["N", 0.3333, 0.1667, 0.5645], ["N", 0.5, 0.5, 0.5645], ["N", 0.6667, 0.8333, 0.5645], ["N", 0.5, 0.0, 0.5645], ["N", 0.6667, 0.3333, 0.5645], ["N", 0.8333, 0.6667, 0.5645], ["N", 0.8333, 0.1667, 0.5645], ["Ga", 0.0, 0.5, 0.52], ["Ga", 0.1667, 0.8333, 0.52], ["Ga", 0.0, 0.0, 0.52], ["Ga", 0.1667, 0.3333, 0.52], ["Ga", 0.3333, 0.6667, 0.52], ["Ga", 0.3333, 0.1667, 0.52], ["Ga", 0.5, 0.5, 0.52], ["Ga", 0.6667, 0.8333, 0.52], ["Ga", 0.5, 0.0, 0.52], ["Ga", 0.6667, 0.3333, 0.52], ["Ga", 0.8333, 0.6667, 0.52], ["Ga", 0.8333, 0.1667, 0.52], ["N", 0.1667, 0.6667, 0.5055], ["N", 0.3333, 1.0, 0.5055], ["N", 0.1667, 0.1667, 0.5055], ["N", 0.3333, 0.5, 0.5055], ["N", 0.5, 0.8333, 0.5055], ["N", 0.5, 0.3333, 0.5055], ["N", 0.6667, 0.6667, 0.5055], ["N", 0.8333, 1.0, 0.5055], ["N", 0.6667, 0.1667, 0.5055], ["N", 0.8333, 0.5, 0.5055], ["N", 0.0, 0.8333, 0.5055], ["N", 1.0, 0.3333, 0.5055], ["Ga", 0.1667, 0.6667, 0.461], ["Ga", 0.3333, 1.0, 0.461], ["Ga", 0.1667, 0.1667, 0.461], ["Ga", 0.3333, 0.5, 0.461], ["Ga", 0.5, 0.8333, 0.461], ["Ga", 0.5, 0.3333, 0.461], ["Ga", 0.6667, 0.6667, 0.461], ["Ga", 0.8333, 1.0, 0.461], ["Ga", 0.6667, 0.1667, 0.461], ["Ga", 0.8333, 0.5, 0.461], ["Ga", 0.0, 0.8333, 0.461], ["Ga", 1.0, 0.3333, 0.461], ["N", 0.0, 0.5, 0.4464], ["N", 0.1667, 0.8333, 0.4464], ["N", 0.0, 0.0, 0.4464], ["N", 0.1667, 0.3333, 0.4464], ["N", 0.3333, 0.6667, 0.4464], ["N", 0.3333, 0.1667, 0.4464], ["N", 0.5, 0.5, 0.4464], ["N", 0.6667, 0.8333, 0.4464], ["N", 0.5, 0.0, 0.4464], ["N", 0.6667, 0.3333, 0.4464], ["N", 0.8333, 0.6667, 0.4464], ["N", 0.8333, 0.1667, 0.4464], ["Ga", 0.0, 0.5, 0.4019], ["Ga", 0.1667, 0.8333, 0.4019], ["Ga", 0.0, 0.0, 0.4019], ["Ga", 0.1667, 0.3333, 0.4019], ["Ga", 0.3333, 0.6667, 0.4019], ["Ga", 0.3333, 0.1667, 0.4019], ["Ga", 0.5, 0.5, 0.4019], ["Ga", 0.6667, 0.8333, 0.4019], ["Ga", 0.5, 0.0, 0.4019], ["Ga", 0.6667, 0.3333, 0.4019], ["Ga", 0.8333, 0.6667, 0.4019], ["Ga", 0.8333, 0.1667, 0.4019], ["N", 0.1667, 0.6667, 0.3873], ["N", 0.3333, 1.0, 0.3873], ["N", 0.1667, 0.1667, 0.3873], ["N", 0.3333, 0.5, 0.3873], ["N", 0.5, 0.8333, 0.3873], ["N", 0.5, 0.3333, 0.3873], ["N", 0.6667, 0.6667, 0.3873], ["N", 0.8333, 1.0, 0.3873], ["N", 0.6667, 0.1667, 0.3873], ["N", 0.8333, 0.5, 0.3873], ["N", 0.0, 0.8333, 0.3873], ["N", 1.0, 0.3333, 0.3873], ["H", 0.3333, 1.0, 0.3641], ["H", 0.1667, 0.1667, 0.3641], ["H", 0.3333, 0.5, 0.3641], ["H", 0.5, 0.8333, 0.3641], ["H", 0.6667, 0.6667, 0.3641], ["H", 0.6667, 0.1667, 0.3641], ["H", 0.8333, 0.5, 0.3641], ["H", 0.0, 0.8333, 0.3641], ["H", 1.0, 0.3333, 0.3641], ["Ga", 0.0009, 0.501, 0.0029], ["Ga", 0.1665, 0.8323, 0.0033], ["Ga", 0.9979, 0.9967, 0.0005], ["Ga", 0.1634, 0.3317, 0.0004], ["Ga", 0.3316, 0.6661, 0.0018], ["Ga", 0.3348, 0.165, 0.0013], ["Ga", 0.5007, 0.4987, 0.9998], ["Ga", 0.6678, 0.8318, 0.9998], ["Ga", 0.4994, 0.9954, 0.0005], ["Ga", 0.6656, 0.3348, 0.9968], ["Ga", 0.8378, 0.6649, 0.9992], ["Ga", 0.8336, 0.1651, 0.0007], ["N", 0.1678, 0.6668, 0.0165], ["N", 0.3347, 0.9992, 0.0163], ["N", 0.1659, 0.1658, 0.0136], ["N", 0.3331, 0.4973, 0.0145], ["N", 0.5005, 0.8304, 0.0153], ["N", 0.5012, 0.3334, 0.0142], ["N", 0.6702, 0.6642, 0.0137], ["N", 0.8322, 0.9977, 0.0149], ["N", 0.6654, 0.1678, 0.0128], ["N", 0.831, 0.4968, 0.0144], ["N", 0.9982, 0.8311, 0.0158], ["N", 0.9989, 0.3325, 0.0157], ["Ga", 0.1672, 0.6669, 0.0602], ["Ga", 0.334, 0.0001, 0.0598], ["Ga", 0.1666, 0.1665, 0.0588], ["Ga", 0.3336, 0.4994, 0.059], ["Ga", 0.5004, 0.8332, 0.0593], ["Ga", 0.501, 0.3337, 0.0587], ["Ga", 0.6676, 0.6665, 0.0585], ["Ga", 0.833, 0.9993, 0.059], ["Ga", 0.6664, 0.1676, 0.0581], ["Ga", 0.8321, 0.4995, 0.0588], ["Ga", 0.9991, 0.8327, 0.0595], ["Ga", 0.9999, 0.3329, 0.0596], ["N", 0.0, 0.5, 0.0736], ["N", 0.1667, 0.8333, 0.0736], ["N", 0.0, 0.0, 0.0736], ["N", 0.1667, 0.3333, 0.0736], ["N", 0.3333, 0.6667, 0.0736], ["N", 0.3333, 0.1667, 0.0736], ["N", 0.5, 0.5, 0.0736], ["N", 0.6667, 0.8333, 0.0736], ["N", 0.5, 0.0, 0.0736], ["N", 0.6667, 0.3333, 0.0736], ["N", 0.8333, 0.6667, 0.0736], ["N", 0.8333, 0.1667, 0.0736], ["Ga", 0.0, 0.5, 0.1181], ["Ga", 0.1667, 0.8333, 0.1181], ["Ga", 0.0, 0.0, 0.1181], ["Ga", 0.1667, 0.3333, 0.1181], ["Ga", 0.3333, 0.6667, 0.1181], ["Ga", 0.3333, 0.1667, 0.1181], ["Ga", 0.5, 0.5, 0.1181], ["Ga", 0.6667, 0.8333, 0.1181], ["Ga", 0.5, 0.0, 0.1181], ["Ga", 0.6667, 0.3333, 0.1181], ["Ga", 0.8333, 0.6667, 0.1181], ["Ga", 0.8333, 0.1667, 0.1181], ["N", 0.1667, 0.6667, 0.1327], ["N", 0.3333, 1.0, 0.1327], ["N", 0.1667, 0.1667, 0.1327], ["N", 0.3333, 0.5, 0.1327], ["N", 0.5, 0.8333, 0.1327], ["N", 0.5, 0.3333, 0.1327], ["N", 0.6667, 0.6667, 0.1327], ["N", 0.8333, 1.0, 0.1327], ["N", 0.6667, 0.1667, 0.1327], ["N", 0.8333, 0.5, 0.1327], ["N", 0.0, 0.8333, 0.1327], ["N", 1.0, 0.3333, 0.1327], ["Ga", 0.1667, 0.6667, 0.1772], ["Ga", 0.3333, 1.0, 0.1772], ["Ga", 0.1667, 0.1667, 0.1772], ["Ga", 0.3333, 0.5, 0.1772], ["Ga", 0.5, 0.8333, 0.1772], ["Ga", 0.5, 0.3333, 0.1772], ["Ga", 0.6667, 0.6667, 0.1772], ["Ga", 0.8333, 1.0, 0.1772], ["Ga", 0.6667, 0.1667, 0.1772], ["Ga", 0.8333, 0.5, 0.1772], ["Ga", 0.0, 0.8333, 0.1772], ["Ga", 1.0, 0.3333, 0.1772], ["N", 0.0, 0.5, 0.1918], ["N", 0.1667, 0.8333, 0.1918], ["N", 0.0, 0.0, 0.1918], ["N", 0.1667, 0.3333, 0.1918], ["N", 0.3333, 0.6667, 0.1918], ["N", 0.3333, 0.1667, 0.1918], ["N", 0.5, 0.5, 0.1918], ["N", 0.6667, 0.8333, 0.1918], ["N", 0.5, 0.0, 0.1918], ["N", 0.6667, 0.3333, 0.1918], ["N", 0.8333, 0.6667, 0.1918], ["N", 0.8333, 0.1667, 0.1918], ["Ga", 0.0, 0.5, 0.2363], ["Ga", 0.1667, 0.8333, 0.2363], ["Ga", 0.0, 0.0, 0.2363], ["Ga", 0.1667, 0.3333, 0.2363], ["Ga", 0.3333, 0.6667, 0.2363], ["Ga", 0.3333, 0.1667, 0.2363], ["Ga", 0.5, 0.5, 0.2363], ["Ga", 0.6667, 0.8333, 0.2363], ["Ga", 0.5, 0.0, 0.2363], ["Ga", 0.6667, 0.3333, 0.2363], ["Ga", 0.8333, 0.6667, 0.2363], ["Ga", 0.8333, 0.1667, 0.2363], ["N", 0.1667, 0.6667, 0.2509], ["N", 0.3333, 1.0, 0.2509], ["N", 0.1667, 0.1667, 0.2509], ["N", 0.3333, 0.5, 0.2509], ["N", 0.5, 0.8333, 0.2509], ["N", 0.5, 0.3333, 0.2509], ["N", 0.6667, 0.6667, 0.2509], ["N", 0.8333, 1.0, 0.2509], ["N", 0.6667, 0.1667, 0.2509], ["N", 0.8333, 0.5, 0.2509], ["N", 0.0, 0.8333, 0.2509], ["N", 1.0, 0.3333, 0.2509], ["H", 0.3333, 1.0, 0.2741], ["H", 0.1667, 0.1667, 0.2741], ["H", 0.3333, 0.5, 0.2741], ["H", 0.5, 0.8333, 0.2741], ["H", 0.6667, 0.6667, 0.2741], ["H", 0.6667, 0.1667, 0.2741], ["H", 0.8333, 0.5, 0.2741], ["H", 0.0, 0.8333, 0.2741], ["H", 1.0, 0.3333, 0.2741], ["O", 0.2208, 0.4921, 0.7402], ["O", 0.2891, 0.5094, 0.9097], ["Ti", 0.8394, 0.0221, 0.6991], ["O", 0.2466, 0.5668, 0.8556], ["Ti", 0.9026, 0.1983, 0.9221], ["O", 0.8212, 0.1579, 0.6794], ["O", 0.6635, 0.8581, 0.7963], ["Hf", 0.2738, 0.1757, 0.8016], ["O", 0.8327, 0.6723, 0.678], ["O", 0.7335, 0.1089, 0.9041], ["Ti", 0.1506, 0.483, 0.9381], ["O", 0.2444, 0.6923, 0.7789], ["O", 0.0848, 0.4577, 0.8028], ["O", 0.0007, 0.0316, 0.6794], ["Ti", 0.555, 0.1159, 0.7528], ["O", 0.704, 0.1732, 0.7289], ["O", 0.8108, 0.7436, 0.7348], ["O", 0.7241, 0.9212, 0.7319], ["O", 0.479, 0.7086, 0.7332], ["Hf", 0.0777, 0.8075, 0.8714], ["Hf", 0.8509, 0.9634, 0.7686], ["O", 0.6414, 0.4971, 0.8475], ["O", 0.4613, 0.3548, 0.7908], ["O", 0.0006, 0.1295, 0.9002], ["Ti", 0.2077, 0.6351, 0.8222], ["O", 0.3595, 0.3995, 0.846], ["Hf", 0.4239, 0.9902, 0.8236], ["O", 0.6398, 0.8035, 0.9592], ["O", 0.2903, 0.2997, 0.7245], ["Ti", 0.8062, 0.3358, 0.706], ["O", 0.1695, 0.852, 0.9617], ["O", 0.8842, 0.6693, 0.9568], ["O", 0.5903, 0.0069, 0.8507], ["O", 0.0375, 0.7304, 0.7643], ["Ti", 0.1935, 0.9138, 0.7576], ["O", 0.6767, 0.3758, 0.9546], ["Ti", 0.3372, 0.9973, 0.9435], ["O", 0.1161, 0.0093, 0.8639], ["O", 0.9448, 0.8802, 0.7902], ["Ti", 0.0118, 0.8475, 0.9376], ["O", 0.1445, 0.808, 0.6772], ["O", 0.7046, 0.8485, 0.6781], ["O", 0.4517, 0.0643, 0.9054], ["Ti", 0.0358, 0.2645, 0.8097], ["O", 0.9877, 0.9662, 0.959], ["Hf", 0.0461, 0.5368, 0.7622], ["O", 0.6955, 0.5916, 0.7926], ["Ti", 0.5616, 0.9904, 0.8935], ["O", 0.619, 0.2335, 0.7846], ["Ti", 0.975, 0.0703, 0.8614], ["O", 0.8027, 0.4829, 0.7273], ["Hf", 0.6598, 0.4204, 0.7663], ["O", 0.4299, 0.2934, 0.9035], ["O", 0.9682, 0.377, 0.7302], ["O", 0.8941, 0.7295, 0.8467], ["Ti", 0.2886, 0.8113, 0.6984], ["O", 0.5498, 0.5832, 0.9024], ["O", 0.5514, 0.6685, 0.8481], ["Hf", 0.485, 0.6746, 0.9351], ["O", 0.3086, 0.1691, 0.6808], ["O", 0.9084, 0.8065, 0.901], ["Ti", 0.5645, 0.4184, 0.928], ["O", 0.3595, 0.1538, 0.9601], ["O", 0.498, 0.5, 0.957], ["O", 0.9513, 0.2141, 0.847], ["O", 0.1017, 0.1428, 0.8236], ["O", 0.436, 0.9341, 0.6773], ["Ti", 0.5284, 0.504, 0.8195], ["Hf", 0.7306, 0.6608, 0.8767], ["O", 0.6448, 0.3218, 0.6804], ["O", 0.4316, 0.5784, 0.7895], ["O", 0.9839, 0.0923, 0.7318], ["O", 0.213, 0.0949, 0.7578], ["O", 0.3115, 0.6383, 0.9595], ["O", 0.5429, 0.4961, 0.737], ["O", 0.0279, 0.6578, 0.9062], ["Hf", 0.9508, 0.705, 0.713], ["O", 0.8968, 0.1464, 0.786], ["Hf", 0.321, 0.1112, 0.88], ["O", 0.1503, 0.3583, 0.6787], ["Hf", 0.473, 0.3398, 0.702], ["O", 0.1145, 0.6486, 0.7208], ["O", 0.9709, 0.3895, 0.9155], ["Ti", 0.3756, 0.5318, 0.8715], ["O", 0.2912, 0.9113, 0.86], ["O", 0.4019, 0.1618, 0.8375], ["O", 0.0851, 0.6943, 0.8306], ["O", 0.9601, 0.4566, 0.6778], ["Hf", 0.9047, 0.69, 0.8023], ["Hf", 0.453, 0.7633, 0.7743], ["O", 0.2819, 0.6464, 0.6802], ["O", 0.8637, 0.4962, 0.7845], ["Ti", 0.8981, 0.5295, 0.9304], ["Ti", 0.3378, 0.4399, 0.7571], ["O", 0.5231, 0.5258, 0.6796], ["O", 0.2088, 0.3118, 0.783], ["O", 0.2646, 0.9766, 0.7972], ["O", 0.4094, 0.7883, 0.8232], ["O", 0.0938, 0.9168, 0.7215], ["O", 0.0218, 0.5273, 0.9613], ["O", 0.1376, 0.3413, 0.9583], ["O", 0.3436, 0.9306, 0.7354], ["O", 0.4656, 0.9608, 0.9594], ["Ti", 0.1473, 0.1097, 0.7156], ["Ti", 0.6221, 0.8567, 0.8365], ["O", 0.5145, 0.2487, 0.7363], ["O", 0.7405, 0.5146, 0.9055], ["O", 0.7878, 0.9111, 0.8562], ["O", 0.1869, 0.9494, 0.9117], ["Ti", 0.1295, 0.4782, 0.7017], ["Hf", 0.6336, 0.6956, 0.7131], ["O", 0.8486, 0.1582, 0.9599], ["O", 0.5058, 0.969, 0.7814], ["O", 0.5051, 0.8095, 0.9005]]}, "structure_after_r2scan": {"lattice_angstrom": [[9.567, 5.524, 0.0], [-9.567, 5.524, 0.0], [0.0, 0.0, 43.965]], "sites_fractional": [["Ga", 0.995, 0.4982, 0.6362], ["Ga", 0.1623, 0.8332, 0.6356], ["Ga", 0.9997, 0.0042, 0.6377], ["Ga", 0.1641, 0.3352, 0.6379], ["Ga", 0.3296, 0.6658, 0.6379], ["Ga", 0.3277, 0.1657, 0.6389], ["Ga", 0.5027, 0.5075, 0.6379], ["Ga", 0.6699, 0.8368, 0.6367], ["Ga", 0.4949, 0.9967, 0.6378], ["Ga", 0.6639, 0.3336, 0.6384], ["Ga", 0.8313, 0.669, 0.6382], ["Ga", 0.8328, 0.1693, 0.6367], ["N", 0.1633, 0.6654, 0.6226], ["N", 0.3304, 0.0021, 0.6232], ["N", 0.166, 0.1701, 0.6234], ["N", 0.3333, 0.5016, 0.6239], ["N", 0.4989, 0.831, 0.6237], ["N", 0.4966, 0.3345, 0.6246], ["N", 0.6675, 0.6699, 0.6226], ["N", 0.8339, 0.0039, 0.6224], ["N", 0.6622, 0.1653, 0.6241], ["N", 0.8291, 0.5009, 0.6234], ["N", 0.9971, 0.8366, 0.6231], ["N", 0.9983, 0.3337, 0.6222], ["Ga", 0.1664, 0.6662, 0.5786], ["Ga", 0.3333, 0.001, 0.579], ["Ga", 0.1668, 0.1673, 0.5792], ["Ga", 0.3335, 0.5002, 0.5794], ["Ga", 0.4999, 0.8327, 0.5792], ["Ga", 0.4993, 0.3334, 0.5798], ["Ga", 0.6669, 0.667, 0.5788], ["Ga", 0.8337, 0.0006, 0.5787], ["Ga", 0.666, 0.1665, 0.5794], ["Ga", 0.8325, 0.5002, 0.5791], ["Ga", 0.9991, 0.8338, 0.579], ["Ga", 0.0001, 0.3332, 0.5785], ["N", 0.0, 0.5, 0.5645], ["N", 0.1667, 0.8333, 0.5645], ["N", 0.0, 0.0, 0.5645], ["N", 0.1667, 0.3333, 0.5645], ["N", 0.3333, 0.6667, 0.5645], ["N", 0.3333, 0.1667, 0.5645], ["N", 0.5, 0.5, 0.5645], ["N", 0.6667, 0.8333, 0.5645], ["N", 0.5, 0.0, 0.5645], ["N", 0.6667, 0.3333, 0.5645], ["N", 0.8333, 0.6667, 0.5645], ["N", 0.8333, 0.1667, 0.5645], ["Ga", 0.0, 0.5, 0.52], ["Ga", 0.1667, 0.8333, 0.52], ["Ga", 0.0, 0.0, 0.52], ["Ga", 0.1667, 0.3333, 0.52], ["Ga", 0.3333, 0.6667, 0.52], ["Ga", 0.3333, 0.1667, 0.52], ["Ga", 0.5, 0.5, 0.52], ["Ga", 0.6667, 0.8333, 0.52], ["Ga", 0.5, 0.0, 0.52], ["Ga", 0.6667, 0.3333, 0.52], ["Ga", 0.8333, 0.6667, 0.52], ["Ga", 0.8333, 0.1667, 0.52], ["N", 0.1667, 0.6667, 0.5055], ["N", 0.3333, 1.0, 0.5055], ["N", 0.1667, 0.1667, 0.5055], ["N", 0.3333, 0.5, 0.5055], ["N", 0.5, 0.8333, 0.5055], ["N", 0.5, 0.3333, 0.5055], ["N", 0.6667, 0.6667, 0.5055], ["N", 0.8333, 1.0, 0.5055], ["N", 0.6667, 0.1667, 0.5055], ["N", 0.8333, 0.5, 0.5055], ["N", 0.0, 0.8333, 0.5055], ["N", 1.0, 0.3333, 0.5055], ["Ga", 0.1667, 0.6667, 0.461], ["Ga", 0.3333, 1.0, 0.461], ["Ga", 0.1667, 0.1667, 0.461], ["Ga", 0.3333, 0.5, 0.461], ["Ga", 0.5, 0.8333, 0.461], ["Ga", 0.5, 0.3333, 0.461], ["Ga", 0.6667, 0.6667, 0.461], ["Ga", 0.8333, 1.0, 0.461], ["Ga", 0.6667, 0.1667, 0.461], ["Ga", 0.8333, 0.5, 0.461], ["Ga", 0.0, 0.8333, 0.461], ["Ga", 1.0, 0.3333, 0.461], ["N", 0.0, 0.5, 0.4464], ["N", 0.1667, 0.8333, 0.4464], ["N", 0.0, 0.0, 0.4464], ["N", 0.1667, 0.3333, 0.4464], ["N", 0.3333, 0.6667, 0.4464], ["N", 0.3333, 0.1667, 0.4464], ["N", 0.5, 0.5, 0.4464], ["N", 0.6667, 0.8333, 0.4464], ["N", 0.5, 0.0, 0.4464], ["N", 0.6667, 0.3333, 0.4464], ["N", 0.8333, 0.6667, 0.4464], ["N", 0.8333, 0.1667, 0.4464], ["Ga", 0.0, 0.5, 0.4019], ["Ga", 0.1667, 0.8333, 0.4019], ["Ga", 0.0, 0.0, 0.4019], ["Ga", 0.1667, 0.3333, 0.4019], ["Ga", 0.3333, 0.6667, 0.4019], ["Ga", 0.3333, 0.1667, 0.4019], ["Ga", 0.5, 0.5, 0.4019], ["Ga", 0.6667, 0.8333, 0.4019], ["Ga", 0.5, 0.0, 0.4019], ["Ga", 0.6667, 0.3333, 0.4019], ["Ga", 0.8333, 0.6667, 0.4019], ["Ga", 0.8333, 0.1667, 0.4019], ["N", 0.1667, 0.6667, 0.3873], ["N", 0.3333, 1.0, 0.3873], ["N", 0.1667, 0.1667, 0.3873], ["N", 0.3333, 0.5, 0.3873], ["N", 0.5, 0.8333, 0.3873], ["N", 0.5, 0.3333, 0.3873], ["N", 0.6667, 0.6667, 0.3873], ["N", 0.8333, 1.0, 0.3873], ["N", 0.6667, 0.1667, 0.3873], ["N", 0.8333, 0.5, 0.3873], ["N", 0.0, 0.8333, 0.3873], ["N", 1.0, 0.3333, 0.3873], ["H", 0.3333, 1.0, 0.3641], ["H", 0.1667, 0.1667, 0.3641], ["H", 0.3333, 0.5, 0.3641], ["H", 0.5, 0.8333, 0.3641], ["H", 0.6667, 0.6667, 0.3641], ["H", 0.6667, 0.1667, 0.3641], ["H", 0.8333, 0.5, 0.3641], ["H", 0.0, 0.8333, 0.3641], ["H", 1.0, 0.3333, 0.3641], ["Ga", 0.0038, 0.5017, 0.0023], ["Ga", 0.1693, 0.8336, 0.0032], ["Ga", 0.9999, 0.9973, 0.0003], ["Ga", 0.1666, 0.3328, 0.0006], ["Ga", 0.334, 0.6665, 0.0018], ["Ga", 0.3364, 0.1651, 0.0015], ["Ga", 0.5032, 0.4992, 0.0002], ["Ga", 0.6702, 0.8323, 0.0003], ["Ga", 0.5012, 0.9953, 0.0007], ["Ga", 0.6663, 0.3342, 0.9977], ["Ga", 0.8416, 0.6654, 0.9985], ["Ga", 0.8367, 0.166, 0.0007], ["N", 0.17, 0.6677, 0.0163], ["N", 0.3371, 0.9998, 0.0165], ["N", 0.1676, 0.1661, 0.0138], ["N", 0.3356, 0.4983, 0.0147], ["N", 0.5025, 0.8304, 0.0155], ["N", 0.5023, 0.3336, 0.0147], ["N", 0.6736, 0.6647, 0.0137], ["N", 0.835, 0.9987, 0.015], ["N", 0.6681, 0.1676, 0.0129], ["N", 0.8339, 0.4973, 0.0142], ["N", 0.0007, 0.8318, 0.0156], ["N", 0.0019, 0.3338, 0.0155], ["Ga", 0.1674, 0.667, 0.06], ["Ga", 0.3341, 0.0001, 0.0598], ["Ga", 0.1666, 0.1665, 0.0587], ["Ga", 0.3338, 0.4996, 0.059], ["Ga", 0.5004, 0.8332, 0.0593], ["Ga", 0.5009, 0.3338, 0.0589], ["Ga", 0.6682, 0.6665, 0.0584], ["Ga", 0.8334, 0.9995, 0.0591], ["Ga", 0.6667, 0.1674, 0.0582], ["Ga", 0.8327, 0.4998, 0.0587], ["Ga", 0.9992, 0.8327, 0.0594], ["Ga", 0.0002, 0.3333, 0.0594], ["N", 0.0, 0.5, 0.0736], ["N", 0.1667, 0.8333, 0.0736], ["N", 0.0, 0.0, 0.0736], ["N", 0.1667, 0.3333, 0.0736], ["N", 0.3333, 0.6667, 0.0736], ["N", 0.3333, 0.1667, 0.0736], ["N", 0.5, 0.5, 0.0736], ["N", 0.6667, 0.8333, 0.0736], ["N", 0.5, 0.0, 0.0736], ["N", 0.6667, 0.3333, 0.0736], ["N", 0.8333, 0.6667, 0.0736], ["N", 0.8333, 0.1667, 0.0736], ["Ga", 0.0, 0.5, 0.1181], ["Ga", 0.1667, 0.8333, 0.1181], ["Ga", 0.0, 0.0, 0.1181], ["Ga", 0.1667, 0.3333, 0.1181], ["Ga", 0.3333, 0.6667, 0.1181], ["Ga", 0.3333, 0.1667, 0.1181], ["Ga", 0.5, 0.5, 0.1181], ["Ga", 0.6667, 0.8333, 0.1181], ["Ga", 0.5, 0.0, 0.1181], ["Ga", 0.6667, 0.3333, 0.1181], ["Ga", 0.8333, 0.6667, 0.1181], ["Ga", 0.8333, 0.1667, 0.1181], ["N", 0.1667, 0.6667, 0.1327], ["N", 0.3333, 1.0, 0.1327], ["N", 0.1667, 0.1667, 0.1327], ["N", 0.3333, 0.5, 0.1327], ["N", 0.5, 0.8333, 0.1327], ["N", 0.5, 0.3333, 0.1327], ["N", 0.6667, 0.6667, 0.1327], ["N", 0.8333, 1.0, 0.1327], ["N", 0.6667, 0.1667, 0.1327], ["N", 0.8333, 0.5, 0.1327], ["N", 0.0, 0.8333, 0.1327], ["N", 1.0, 0.3333, 0.1327], ["Ga", 0.1667, 0.6667, 0.1772], ["Ga", 0.3333, 1.0, 0.1772], ["Ga", 0.1667, 0.1667, 0.1772], ["Ga", 0.3333, 0.5, 0.1772], ["Ga", 0.5, 0.8333, 0.1772], ["Ga", 0.5, 0.3333, 0.1772], ["Ga", 0.6667, 0.6667, 0.1772], ["Ga", 0.8333, 1.0, 0.1772], ["Ga", 0.6667, 0.1667, 0.1772], ["Ga", 0.8333, 0.5, 0.1772], ["Ga", 0.0, 0.8333, 0.1772], ["Ga", 1.0, 0.3333, 0.1772], ["N", 0.0, 0.5, 0.1918], ["N", 0.1667, 0.8333, 0.1918], ["N", 0.0, 0.0, 0.1918], ["N", 0.1667, 0.3333, 0.1918], ["N", 0.3333, 0.6667, 0.1918], ["N", 0.3333, 0.1667, 0.1918], ["N", 0.5, 0.5, 0.1918], ["N", 0.6667, 0.8333, 0.1918], ["N", 0.5, 0.0, 0.1918], ["N", 0.6667, 0.3333, 0.1918], ["N", 0.8333, 0.6667, 0.1918], ["N", 0.8333, 0.1667, 0.1918], ["Ga", 0.0, 0.5, 0.2363], ["Ga", 0.1667, 0.8333, 0.2363], ["Ga", 0.0, 0.0, 0.2363], ["Ga", 0.1667, 0.3333, 0.2363], ["Ga", 0.3333, 0.6667, 0.2363], ["Ga", 0.3333, 0.1667, 0.2363], ["Ga", 0.5, 0.5, 0.2363], ["Ga", 0.6667, 0.8333, 0.2363], ["Ga", 0.5, 0.0, 0.2363], ["Ga", 0.6667, 0.3333, 0.2363], ["Ga", 0.8333, 0.6667, 0.2363], ["Ga", 0.8333, 0.1667, 0.2363], ["N", 0.1667, 0.6667, 0.2509], ["N", 0.3333, 1.0, 0.2509], ["N", 0.1667, 0.1667, 0.2509], ["N", 0.3333, 0.5, 0.2509], ["N", 0.5, 0.8333, 0.2509], ["N", 0.5, 0.3333, 0.2509], ["N", 0.6667, 0.6667, 0.2509], ["N", 0.8333, 1.0, 0.2509], ["N", 0.6667, 0.1667, 0.2509], ["N", 0.8333, 0.5, 0.2509], ["N", 0.0, 0.8333, 0.2509], ["N", 1.0, 0.3333, 0.2509], ["H", 0.3333, 1.0, 0.2741], ["H", 0.1667, 0.1667, 0.2741], ["H", 0.3333, 0.5, 0.2741], ["H", 0.5, 0.8333, 0.2741], ["H", 0.6667, 0.6667, 0.2741], ["H", 0.6667, 0.1667, 0.2741], ["H", 0.8333, 0.5, 0.2741], ["H", 0.0, 0.8333, 0.2741], ["H", 1.0, 0.3333, 0.2741], ["O", 0.2288, 0.5011, 0.7394], ["O", 0.303, 0.5153, 0.9094], ["Ti", 0.8456, 0.0298, 0.699], ["O", 0.2666, 0.5916, 0.8563], ["Ti", 0.9098, 0.2001, 0.9218], ["O", 0.8304, 0.1665, 0.679], ["O", 0.6855, 0.8718, 0.7955], ["Hf", 0.2994, 0.1945, 0.7998], ["O", 0.8343, 0.6824, 0.6796], ["O", 0.738, 0.1025, 0.9053], ["Ti", 0.1637, 0.4858, 0.9376], ["O", 0.2683, 0.7047, 0.7782], ["O", 0.1054, 0.4727, 0.8024], ["O", 0.0034, 0.0355, 0.6793], ["Ti", 0.5812, 0.1336, 0.754], ["O", 0.7233, 0.1823, 0.7283], ["O", 0.832, 0.7623, 0.7358], ["O", 0.7293, 0.9238, 0.7323], ["O", 0.4882, 0.6914, 0.7348], ["Hf", 0.0933, 0.817, 0.8708], ["Hf", 0.8693, 0.9699, 0.7676], ["O", 0.6569, 0.4988, 0.8476], ["O", 0.4901, 0.3688, 0.7922], ["O", 0.016, 0.1414, 0.9006], ["Ti", 0.2283, 0.6497, 0.8212], ["O", 0.3839, 0.4283, 0.8467], ["Hf", 0.4417, 0.0018, 0.8235], ["O", 0.6475, 0.8103, 0.9596], ["O", 0.3089, 0.3176, 0.7245], ["Ti", 0.8203, 0.347, 0.7061], ["O", 0.1762, 0.8522, 0.9616], ["O", 0.8939, 0.671, 0.9566], ["O", 0.6054, 0.0159, 0.851], ["O", 0.0594, 0.7461, 0.7634], ["Ti", 0.2106, 0.9297, 0.7567], ["O", 0.6677, 0.3683, 0.9561], ["Ti", 0.3433, 0.9992, 0.9433], ["O", 0.1304, 0.0171, 0.8642], ["O", 0.9716, 0.8984, 0.7904], ["Ti", 0.0211, 0.8505, 0.9376], ["O", 0.1477, 0.8124, 0.6771], ["O", 0.7083, 0.8555, 0.6781], ["O", 0.4625, 0.0687, 0.9056], ["Ti", 0.0667, 0.2822, 0.8085], ["O", 0.9952, 0.9686, 0.959], ["Hf", 0.0681, 0.5516, 0.7618], ["O", 0.7185, 0.6086, 0.7934], ["Ti", 0.5662, 0.9895, 0.8933], ["O", 0.654, 0.2532, 0.7845], ["Ti", 0.0035, 0.096, 0.8607], ["O", 0.8175, 0.4961, 0.7268], ["Hf", 0.6832, 0.4376, 0.7668], ["O", 0.4396, 0.2969, 0.9045], ["O", 0.9804, 0.3887, 0.7303], ["O", 0.9084, 0.7363, 0.8468], ["Ti", 0.296, 0.8177, 0.6978], ["O", 0.5679, 0.592, 0.9032], ["O", 0.5877, 0.6903, 0.849], ["Hf", 0.4959, 0.6777, 0.9356], ["O", 0.318, 0.1777, 0.6814], ["O", 0.9194, 0.8063, 0.9012], ["Ti", 0.5738, 0.4217, 0.9289], ["O", 0.3581, 0.1506, 0.9606], ["O", 0.5049, 0.5049, 0.9576], ["O", 0.9881, 0.2439, 0.8467], ["O", 0.1383, 0.1681, 0.8246], ["O", 0.4429, 0.9437, 0.6772], ["Ti", 0.5501, 0.5192, 0.8198], ["Hf", 0.7451, 0.6555, 0.8774], ["O", 0.6551, 0.3287, 0.6806], ["O", 0.4532, 0.5926, 0.79], ["O", 0.9926, 0.1015, 0.731], ["O", 0.228, 0.1112, 0.7567], ["O", 0.32, 0.6408, 0.9596], ["O", 0.567, 0.5058, 0.7369], ["O", 0.046, 0.6633, 0.9052], ["Hf", 0.9673, 0.7182, 0.7126], ["O", 0.9263, 0.1534, 0.7866], ["Hf", 0.3358, 0.1192, 0.8795], ["O", 0.1562, 0.3591, 0.6792], ["Hf", 0.4884, 0.3467, 0.7026], ["O", 0.1251, 0.6564, 0.7199], ["O", 0.9786, 0.3919, 0.9153], ["Ti", 0.3991, 0.5602, 0.8717], ["O", 0.3088, 0.921, 0.8596], ["O", 0.4201, 0.1722, 0.8378], ["O", 0.1067, 0.7129, 0.8287], ["O", 0.9711, 0.4661, 0.6777], ["Hf", 0.928, 0.7066, 0.8021], ["Hf", 0.4785, 0.7783, 0.7741], ["O", 0.2918, 0.6531, 0.6799], ["O", 0.8868, 0.5143, 0.7841], ["Ti", 0.9171, 0.5346, 0.9286], ["Ti", 0.3634, 0.4669, 0.7545], ["O", 0.532, 0.5291, 0.6798], ["O", 0.24, 0.3354, 0.7826], ["O", 0.2918, 0.9973, 0.7953], ["O", 0.4317, 0.8006, 0.8222], ["O", 0.108, 0.9316, 0.7209], ["O", 0.0317, 0.5288, 0.961], ["O", 0.152, 0.3472, 0.9584], ["O", 0.3515, 0.9301, 0.7348], ["O", 0.4697, 0.9612, 0.9598], ["Ti", 0.1604, 0.124, 0.7153], ["Ti", 0.6502, 0.8752, 0.836], ["O", 0.5286, 0.2562, 0.7376], ["O", 0.7529, 0.5114, 0.9065], ["O", 0.82, 0.9475, 0.8532], ["O", 0.1976, 0.9509, 0.9113], ["Ti", 0.1397, 0.4853, 0.7013], ["Hf", 0.6542, 0.7036, 0.7127], ["O", 0.864, 0.1648, 0.9602], ["O", 0.5255, 0.9832, 0.7811], ["O", 0.5083, 0.8066, 0.8998]]}, "definitions": "The barrier for holes is the channel's valence edge less the insulator's, and that for electrons is the insulator's conduction edge less the channel's. By our own rule, the glass's valence edge passes over one filled level for every 20 anions, which in oxides usually puts it 0.2 to 0.7 eV under the highest, and with nitrogen can put it further. Its conduction edge passes over up to as many empty levels that are spread over fewer than ten atoms.", "run_times": ["r²SCAN and HSE06 on the channel's crystal (4 atoms): 11 s on 16 vCPUs (Intel Xeon).", "melt, quench and vibrations of the glass with PET-MAD, 6 runs (105 atoms): 894 to 1,101 s each on 4 vCPUs (Intel Xeon).", "r²SCAN relaxation of the glass in the DFT code, 6 runs (105 atoms): 194 to 494 s each on 16 vCPUs (AMD EPYC).", "levels of the glass in the DFT code, once with HSE06 and twice with dielectric-dependent PBE0, 6 runs (105 atoms): 345 to 821 s each on 16 vCPUs (AMD EPYC, Intel Xeon).", "melt and quench of the insulator on the channel with PET-MAD, 10 runs (282 atoms): 1,257 to 3,407 s each on 16 vCPUs (AMD EPYC).", "r²SCAN relaxation of the stack in the DFT code, 10 runs (372 atoms): 469 to 1,020 s each on 16 vCPUs (AMD EPYC, Intel Xeon)."]}